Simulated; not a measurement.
{"formula": "TiRhZn2", "space_group": "F-43m", "property": "Bader charges", "method": {"name": "r²SCAN, with Bader's analysis of the density", "program": "our DFT code", "known_error": "In our tests on over 100 crystals, our DFT code's and VASP's mean charges of an element differed by 0.01 e in the median, and by about 0.3 e at most, in perchlorates, where our DFT code's match a calculation with all the electrons."}, "notes": ["Sites are numbered by element in the order of the structure's list, and are given only where an element's atoms differ by 0.05 e or more.", "A Bader charge is not an oxidation state: in a salt it's usually smaller, and in an alloy it also counts how the atoms share the space.", "Our own script averages the atoms' charges, and gives any maximum of the density on a bond between two like atoms of a non-metal or metalloid to those atoms.", "Electrons between the atoms, as in an electride, count as an atom's unless the density has a maximum there."], "values": {"mean_charges_e": {"Ti": 1.39, "Rh": -1.31, "Zn": -0.04}, "charges_of_unlike_sites_e": {"Zn1": 0.11, "Zn2": -0.19}, "mean_basin_volumes_Å3": {"Ti": 10.0, "Rh": 20.0, "Zn": 13.3}}, "structure": {"cell": {"a": 6.095}, "sites": [["Ti", "4a", 0, 0, 0], ["Rh", "4c", 0.25, 0.25, 0.25], ["Zn", "4b", 0.5, 0.5, 0.5], ["Zn", "4d", 0.75, 0.75, 0.75]], "relaxed_in": "r²SCAN", "starting_structure": "a calculated one from the Open Quantum Materials Database"}, "ground_state": {"method": "r²SCAN", "program": "our DFT code", "energy_above_hull_meV_per_atom": 94, "magnetic_order": "none"}, "run_times": {"this_property": ["Our DFT code, r²SCAN single point with Bader charges (4 atoms, 16×16×16 k-mesh): 19 s on 4 vCPUs (Intel Xeon)."]}}